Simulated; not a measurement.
{"defect": "a vacancy of O", "place": "3.5 Å into the amorphous La₂O₃ from interface 1, amorphous La₂O₃ under amorphous HfO₂", "stack": "amorphous La₂O₃ on amorphous HfO₂", "series": ["the O vacancy in a stack of amorphous La₂O₃ on amorphous HfO₂, by its depth at interface 1, amorphous La₂O₃ under amorphous HfO₂"], "model": "The clean cell has 210 atoms and is 11.0 × 11.0 Å in the plane. It repeats 13 Å of amorphous La₂O₃ and 12 Å of amorphous HfO₂, with no vacuum. The periodic stack has 13 Å of amorphous La₂O₃ and 12 Å of amorphous HfO₂, with two abrupt interfaces and no hydrogen. Both glasses were melted and quenched together, with walls to keep their cations from mixing, on the learned potential NEP89, and then annealed on the learned potential PET-MAD, while a restraint kept the layers from polarising along the normal. This one was chosen from 8 that r²SCAN relaxed, by their energies, gaps, built-in fields and odd coordinations. r²SCAN aged it by keeping whichever of 280 local disturbances lowered it, and relaxed its atoms and its period at a fixed area. It is one model of many possible local structures.", "method": "Plane-wave PAW DFT in our DFT code, with waves that fade out about a cutoff of 510 eV and end at 561, the one k-point (¼, ¼, ¼) and 0.01 eV of Gaussian smearing. The meta-GGA r²SCAN and the screened hybrid HSE06 each relaxed all the atoms, at a fixed lattice. The learned potential PET-MAD, which knows no charge, relaxed 40 starts near this site and proposed 8 forms. Rough neutral single points, and then the relaxed states' orbitals, suggested which charges could be stable with the Fermi level between about -0.3 and 5.0 eV on HSE06's scale below. No charge past ±4 was tried, nor past ±2 in a cell that differs from the clean one only by an O atom or an added H. r²SCAN relaxed the likeliest forms, and some that were built by rule, with the charge +2, +1 or 0. In each charge that it held, it also relaxed any new form among the lowest two that another learned potential found from those forms and 32 or more distortions. That search had two rounds, whose starts and forms are counted together, repeats included. The second had more and other distortions, and handed up to twice as many forms to r²SCAN. HSE06 relaxed the lowest of them and further starts, with the charge +2, +1, 0, −1 or −2. Each charge's lowest state was then solved again, in every functional, with a free spin and a search for lower electronic states. A charge counts only if it stays at the defect. Its periodic images are removed by this study's own solution of Komsa and Pasquarello's model, with a Gaussian charge and a fitted dipole between layers of calculated permittivity, lined up at the far atoms. As a check, HSE06 relaxed each state again in a cell of twice the area, without that search. A layer's band edges are calculated apart, in the same functional on a k-mesh, and lined up by the potential at its inner atoms. They are the bulk material's, and lack a thin layer's confinement, though a monolayer's are those of the lone sheet. A crystal's have r²SCAN's shift from spin–orbit coupling, which nothing else has, and a glass's lie in the tails of its bands. No energy has vibrations or temperature.", "known_errors": "Against 10 measured levels of dangling bonds at Si and SiC under SiO₂, HSE06 was 0.58 eV off on average (28% of the gap). That failed our check, as it did no better between like cases than predicting no change. On Si its +1/0 levels were on average 0.31 eV too low (28%), and its 0/−1 levels 0.13 eV too high (12%). On SiC those of a C adatom over a second-layer C, which may not be the measured centre, were 2.01 eV too high (62%). Against 46 measured levels of main-group defects in bulk crystals, placed in the middle of such stacks' channels, HSE06 gave a value for 43, and was 0.13 eV off on average (7% of the gap). That missed our marks, but beat predicting no change between like cases. Against 24 measured levels of transition metals placed likewise, HSE06 was 0.18 eV off on average (13% of the gap). That passed our check. Against 9 measured levels in insulators, which are less surely assigned, HSE06 gave a value for 7, and was 0.54 eV off on average (8% of the insulator's calculated gap), mostly too low. That missed our marks, but beat predicting no change between like cases. Against 36 measured valence offsets at insulators, HSE06 was 0.73 eV off on average (36% of their size), mostly too low. That missed our marks, but beat predicting no change between like cases. HSE06's isotropic hyperfine couplings were a median of 22% from 9 measured ones. That missed our marks, but beat predicting no change between like cases. A 4×4 k-mesh moved r²SCAN's formation energies of seven defects by up to 0.03 eV (about 1%) in a stack on Si that is 12 Å wide, and a Si vacancy's by 0.18 eV (about 5%) in one of 11 Å. The search for forms had one round unless the method says two, and it can miss a lower one, above all in a glass. After one round, a harder search put some charge over 0.1 eV lower in r²SCAN in 18 of 70 random defects, by 0.55 eV on average (19% of those formation energies) and up to 1.3. After two, a third round did so in 8 of 50 others, by 0.47 eV on average (23% of those formation energies) and up to 1.0. A state with fewer than two unpaired electrons had our DFT code's light search for lower electronic states, and its standard one lowered none of 180 such states. In 139 defects, VASP's r²SCAN levels on the same structures differed by 0.02 eV on average (0.8% of the first layer's HSE06 gap).", "notes": ["In HSE06 the search found a lower electronic state for charge −2, whose energy is given without a relaxation of its own.", "In r²SCAN the search found a lower electronic state for charge 0, whose energy is given without a relaxation of its own.", "In HSE06's charge +2 every held start rebonded, so that the defect left the site at which it was made, or spread into the glass. A level to a charge that stayed includes that rearrangement, which needn't be undone when the carrier returns.", "In HSE06 these atoms have left their sites in the clean stack, by up to 1.9 Å: in charge +1, 0, −1 and −2, O75. The energies and levels of such a charge include that rearrangement.", "In charge +1 and 0 the atoms ended in different forms in HSE06 and r²SCAN, so part of their difference is one of structure.", "In HSE06's charge −2 the stack has rebonded well beyond the defect, and an atom over 5 Å away has moved by over 1 Å. Its energy and levels include that rearrangement.", "In HSE06's charge +2, +1, 0, −1 and −2 the atoms that have moved or rebonded reach nearly or right across the cell, so that form may need its own periodic images. ", "No vacancy was annealed. An ionic glass can close up around an ionised one, so charge +2 may reach lower forms, which would raise its levels. In two bulk cells of amorphous IGZO, anneals gained 0.5 to 0.9 eV, though much of that may have been the glass's own ageing.", "A level within about 1 eV of an edge of amorphous La₂O₃ may be that of a carrier which the glass traps by itself, beside the defect."], "conventions": "Edges, levels and orbitals count from each functional's own valence edge of amorphous La₂O₃, where that layer comes nearest to the defect. A formation energy has the Fermi level there, and exchanges atoms with O₂ molecules. Atoms keep their numbers in the clean stack. The near atoms' places count from the defect's centre, with z across the layers. Each is at its periodic image nearest that, so a bond may cross the cell's edge. An IAO charge is an atom's charge in our DFT code's intrinsic atomic orbitals. A distortion includes any shift of whole layers against each other, which so small a cell can exaggerate.", "the_site_in_the_clean_stack_in_HSE06": {"atoms": [{"atom": "O43", "bonds_angstrom": ["La 2.338", "La 2.413", "La 2.425", "La 2.615"], "bond_angles_degrees": [94.3, 96.7, 103.6, 116.4, 119.2, 128.0], "iao_charge": -0.72}], "distances_between_its_neighbours_angstrom": [3.48, 3.77, 3.9, 4.11, 4.28, 4.34]}, "band_edges_eV": {"HSE06": {"amorphous La₂O₃": {"valence": 0.0, "conduction": 4.72}, "amorphous HfO₂": {"valence": -0.7, "conduction": 4.85}}, "HISS": {"amorphous La₂O₃": {"valence": 0.0, "conduction": 5.35}, "amorphous HfO₂": {"valence": -0.86, "conduction": 5.5}}, "TASK": {"amorphous La₂O₃": {"valence": 0.0, "conduction": 4.85}, "amorphous HfO₂": {"valence": -0.69, "conduction": 4.63}}, "r²SCAN": {"amorphous La₂O₃": {"valence": 0.0, "conduction": 3.73}, "amorphous HfO₂": {"valence": -0.6, "conduction": 3.85}}}, "lowest held charges as the Fermi level rises through the gap of amorphous La₂O₃": {"HSE06": ["+2", "0", "−2"], "HISS": ["+2", "0", "−2"], "TASK": ["+2", "−2"], "r²SCAN": ["+2", "0"]}, "U = E(q+1) + E(q−1) − 2E(q), in eV, by q": {"0": {"HSE06": 0.64, "HISS": 0.68}, "−1": {"HSE06": -0.26, "HISS": -0.28}}, "charge_states": [{"charge": "+2", "formation_energy_eV": {"HSE06": -2.41, "HISS": -3.23, "r²SCAN": -0.71}, "in_HSE06": {"net_spin_moment_mu_B": 0, "atoms": [{"atom": "La30", "bonds_angstrom": {"O39": 2.253, "O69": 2.37, "O65": 2.43, "O58": 2.502, "O166": 2.614, "O40": 2.643, "O158": 3.142}, "iao_charge": 1.1, "iao_charge_in_the_clean_stack": 1.07}, {"atom": "La17", "bonds_angstrom": {"O75": 2.33, "O62": 2.337, "O69": 2.388, "O58": 2.459, "O193": 2.465, "O64": 2.825}, "iao_charge": 1.14, "iao_charge_in_the_clean_stack": 1.12}, {"atom": "La20", "bonds_angstrom": {"O69": 2.327, "O59": 2.421, "O86": 2.454, "O159": 2.461, "O74": 2.472, "O68": 2.98}, "iao_charge": 1.17, "iao_charge_in_the_clean_stack": 1.14}, {"atom": "La28", "bonds_angstrom": {"O87": 2.311, "O64": 2.392, "O49": 2.406, "O166": 2.564, "O71": 2.694, "O61": 2.736}, "iao_charge": 1.23, "iao_charge_in_the_clean_stack": 1.21}, {"atom": "La4", "bonds_angstrom": {"O37": 2.298, "O74": 2.34, "O47": 2.448, "O166": 2.456, "O40": 2.475}, "iao_charge": 1.09, "iao_charge_in_the_clean_stack": 1.1}, {"atom": "O69", "bonds_angstrom": {"La20": 2.327, "La30": 2.37, "La17": 2.388}, "bond_angles_degrees": [93.7, 115.6, 132.7], "iao_charge": -0.73, "iao_charge_in_the_clean_stack": -0.72}, {"atom": "La6", "bonds_angstrom": {"O207": 2.267, "O57": 2.352, "O76": 2.419, "O83": 2.498, "O41": 2.606, "O46": 3.036}, "iao_charge": 1.13, "iao_charge_in_the_clean_stack": 1.12}, {"atom": "O44", "bonds_angstrom": {"La36": 2.365, "La13": 2.405, "La18": 2.529, "La23": 2.643}, "bond_angles_degrees": [89.5, 96.3, 101.4, 103.2, 103.8, 150.7], "iao_charge": -0.74, "iao_charge_in_the_clean_stack": -0.76}], "distances_across_the_defect_angstrom": {"La30–La17": 3.47, "La17–La20": 3.99, "La30–La28": 4.05, "La30–La20": 4.3, "La20–La28": 4.55, "La17–La28": 4.58}, "new_bonds_angstrom": {"La8–O66": 3.11, "La15–O71": 2.37, "La15–O80": 2.82, "La17–O69": 2.39, "La18–O77": 2.57, "La20–O68": 2.98, "La21–O75": 2.6, "La23–O52": 2.5, "La28–O61": 2.74, "La30–O69": 2.37}, "broken_bonds_angstrom": {"La4–O69": 3.9, "La6–O44": 3.52, "La9–O52": 3.43, "La10–O77": 3.28, "La13–O69": 6.01, "La15–O75": 4.69, "La18–O37": 4.26, "La18–O38": 3.46, "La28–O69": 3.2}, "largest_move_of_a_host_atom_angstrom": {"within 5 Å": 3.13, "beyond": 0.86}, "included_correction_for_periodic_images_eV": 0.08, "near_atoms_angstrom": {"O69": [-0.11, -0.21, -0.15], "La30": [1.57, -0.93, 1.35], "La20": [-0.24, -0.15, -2.47], "La17": [-1.83, -1.47, 0.94], "O64": [-1.91, 1.3, 1.49], "O166": [2.21, 1.59, 1.06], "La28": [-0.07, 2.76, 1.03], "O58": [-0.38, -1.13, 2.9], "O74": [2.23, -0.22, -2.48], "O86": [0.08, -2.58, -2.34], "O39": [1.57, -3.08, 0.69], "La4": [3.5, 1.0, -0.94], "O75": [-3.84, -0.59, 0.17], "O87": [0.48, 2.23, 3.21], "O59": [-1.24, 1.89, -3.31], "O40": [3.99, -1.09, 0.29], "La35": [-1.81, 0.78], "La21": [2.0, 0.27], "O193": [-1.38, -3.89, 0.86], "O71": [-2.16, 3.77, -0.34], "O62": [-3.15, -1.21, 2.85], "O68": [-2.86, -1.41, -3.13], "O65": [3.29, -0.75, 3.06], "O37": [3.05, 3.21, -1.35], "O159": [0.52, 0.11, -4.8], "La23": [2.29, -2.87, -3.27], "O49": [1.2, 4.79, 0.76], "O158": [1.56, -2.73, 3.92], "O61": [-0.7, 4.57, 2.97], "O47": [-5.17, 1.4, -1.59], "La13": [2.33, 4.37, -3.17], "O76": [3.8, 2.67, -4.36], "O41": [1.15, 3.5, -5.69], "O44": [3.65, -4.92, -4.23], "La18": [-5.25, -4.83, -2.82], "O207": [3.25, 1.27, -6.91], "La36": [4.21, -3.64, -6.13], "La6": [3.59, 3.49, -6.62], "O57": [-5.08, 3.26, -6.41], "O46": [2.47, -4.77, -7.29], "O83": [3.98, 3.78, -9.07]}}, "higher_forms_without_the_electronic_search": {"r²SCAN": [{"eV_higher": 0.04, "net_spin_moment_mu_B": 0, "new_bonds_angstrom": {"La8–O66": 3.11, "La15–O71": 2.4, "La15–O80": 2.81, "La17–O69": 2.47, "La18–O77": 2.6, "La20–O68": 2.79, "La21–O75": 2.63, "La23–O52": 3.06, "La28–O61": 2.81, "La30–O69": 2.4}, "broken_bonds_angstrom": {"La4–O69": 3.78, "La6–O44": 3.43, "La10–O77": 3.26, "La13–O69": 5.88, "La15–O75": 4.66, "La18–O37": 4.31, "La18–O38": 3.45}}]}}, {"charge": "+1", "formation_energy_eV": {"HSE06": 1.9, "HISS": 1.65, "r²SCAN": 3.03}, "in_HSE06": {"net_spin_moment_mu_B": 1, "atoms": [{"atom": "La30", "bonds_angstrom": {"O39": 2.225, "O65": 2.312, "O58": 2.408, "O166": 2.489, "O158": 2.652, "O40": 2.76}, "iao_charge": 0.97, "iao_charge_in_the_clean_stack": 1.07}, {"atom": "La17", "bonds_angstrom": {"O62": 2.289, "O75": 2.306, "O193": 2.406, "O58": 2.485, "O64": 2.756}, "iao_charge": 0.98, "iao_charge_in_the_clean_stack": 1.12}, {"atom": "La20", "bonds_angstrom": {"O69": 2.259, "O159": 2.371, "O59": 2.401, "O74": 2.472, "O86": 2.722, "La17": 4.349}, "iao_charge": 1.05, "iao_charge_in_the_clean_stack": 1.14}, {"atom": "La28", "bonds_angstrom": {"O69": 2.366, "O49": 2.438, "O64": 2.451, "O87": 2.481, "O166": 2.524, "O71": 2.681, "O61": 3.145}, "iao_charge": 1.17, "iao_charge_in_the_clean_stack": 1.21}, {"atom": "La3", "bonds_angstrom": {"O37": 2.221, "O49": 2.403, "O156": 2.444, "O67": 2.466, "O56": 2.502}, "iao_charge": 1.12, "iao_charge_in_the_clean_stack": 1.1}, {"atom": "O166", "bonds_angstrom": {"La4": 2.33, "La32": 2.369, "La30": 2.489, "La28": 2.524}, "bond_angles_degrees": [89.0, 96.8, 102.0, 107.5, 113.1, 144.7], "iao_charge": -0.69, "iao_charge_in_the_clean_stack": -0.71}, {"atom": "La4", "bonds_angstrom": {"O166": 2.33, "O69": 2.332, "O37": 2.332, "O74": 2.36, "O40": 2.554}, "iao_charge": 1.06, "iao_charge_in_the_clean_stack": 1.1}, {"atom": "O47", "bonds_angstrom": {"La21": 2.29, "La2": 2.387, "La14": 2.437}, "bond_angles_degrees": [102.3, 108.0, 145.3], "iao_charge": -0.74, "iao_charge_in_the_clean_stack": -0.78}], "distances_across_the_defect_angstrom": {"La30–La17": 3.65, "La20–La28": 4.18, "La30–La28": 4.18, "La17–La20": 4.35, "La30–La20": 4.73, "La17–La28": 4.75}, "new_bonds_angstrom": {"La15–O71": 2.34, "La15–O80": 2.8, "La18–O77": 2.61, "La21–O75": 2.63, "La23–O52": 2.55, "La27–O41": 2.62}, "broken_bonds_angstrom": {"La3–O166": 3.47, "La4–O47": 3.5, "La6–O44": 3.46, "La9–O52": 3.36, "La10–O77": 3.2, "La13–O41": 3.98, "La13–O69": 3.53, "La15–O75": 4.7, "La15–O200": 3.16, "La18–O37": 4.14, "La18–O38": 3.51}, "largest_move_of_a_host_atom_angstrom": {"within 5 Å": 1.44, "beyond": 0.97}, "hirshfeld_spins": {"La17": 0.3, "La30": 0.2, "La20": 0.19}, "hyperfine_couplings_MHz": [{"atom": "La17", "isotope": "La-139", "isotropic": 557.4, "principal_values": [528.0, 535.2, 609.0]}, {"atom": "La30", "isotope": "La-139", "isotropic": 327.3, "principal_values": [299.4, 301.1, 381.3]}, {"atom": "La20", "isotope": "La-139", "isotropic": 246.7, "principal_values": [223.6, 227.7, 288.6]}, {"atom": "O64", "isotope": "O-17", "isotropic": -16.1, "principal_values": [-23.1, -12.7, -12.3]}], "localised_orbitals": [{"eV": 3.32, "spin": "up", "filling": 1.0, "share_on_the_near_atoms": 0.89, "largest_shares": {"La17": 0.27, "La30": 0.17, "La20": 0.15, "O64": 0.08}}], "included_correction_for_periodic_images_eV": 0.02, "near_atoms_angstrom": {"O69": [0.85, 1.67, -1.24], "O64": [-1.72, 1.07, 1.33], "La20": [-0.12, 0.08, -2.52], "La30": [1.62, -1.15, 1.7], "La17": [-1.94, -1.66, 1.02], "La28": [0.1, 2.63, 0.78], "O166": [2.15, 1.24, 1.26], "O58": [-0.43, -1.25, 2.96], "La4": [3.04, 0.94, -0.87], "O74": [2.28, -0.5, -2.58], "O86": [0.08, -2.62, -2.32], "O39": [1.61, -3.14, 0.7], "O75": [-3.87, -0.69, 0.21], "O87": [0.49, 2.28, 3.21], "La35": [-1.71, 0.76, 3.63], "La21": [-3.6, 1.92, 0.23], "O40": [4.0, -1.11, 0.32], "O59": [-1.39, 1.87, -3.51], "O71": [-2.08, -0.35], "O193": [-1.33, -3.98, 0.89], "O62": [-3.15, -1.16, 2.9], "O65": [3.38, -0.76, 3.15], "La32": [2.67, 1.5, 3.56], "O159": [0.54, 0.15, -4.8], "O37": [3.53, 3.19, -1.22], "O49": [1.37, 4.71, 0.76], "O158": [1.61, -2.67, 3.88], "O47": [-4.62, 1.46, -1.76], "La2": [-4.9, -0.9, -1.92], "O61": [-0.69, 4.67, 3.05], "La3": [3.73, 4.27, 0.71], "O156": [3.96, 3.48, 3.01], "O67": [3.5, -4.83, 2.26], "La14": [-4.9, 2.18, -4.08], "O56": [-5.49, -5.25, -0.26]}}, "higher_forms_without_the_electronic_search": {"r²SCAN": [{"eV_higher": 0.1, "net_spin_moment_mu_B": 1, "new_bonds_angstrom": {"La15–O71": 2.46, "La15–O80": 3.02}, "broken_bonds_angstrom": {"La15–O75": 3.39, "La18–O37": 3.36}}]}}, {"charge": "0", "formation_energy_eV": {"HSE06": 5.85, "HISS": 6.13, "r²SCAN": 6.73}, "in_HSE06": {"net_spin_moment_mu_B": 0, "atoms": [{"atom": "La30", "bonds_angstrom": {"O39": 2.214, "O65": 2.333, "O58": 2.368, "O166": 2.463, "O158": 2.675, "O40": 2.949}, "iao_charge": 0.96, "iao_charge_in_the_clean_stack": 1.07}, {"atom": "La17", "bonds_angstrom": {"O62": 2.282, "O75": 2.326, "O193": 2.407, "O58": 2.584, "O64": 2.958, "La20": 4.343}, "iao_charge": 0.87, "iao_charge_in_the_clean_stack": 1.12}, {"atom": "La20", "bonds_angstrom": {"O69": 2.243, "O159": 2.386, "O59": 2.408, "O74": 2.469, "O86": 2.728, "La17": 4.343}, "iao_charge": 1.05, "iao_charge_in_the_clean_stack": 1.14}, {"atom": "La28", "bonds_angstrom": {"O69": 2.373, "O64": 2.376, "O49": 2.445, "O87": 2.501, "O166": 2.567, "O71": 2.641, "O61": 3.109}, "iao_charge": 1.16, "iao_charge_in_the_clean_stack": 1.21}, {"atom": "La3", "bonds_angstrom": {"O37": 2.223, "O49": 2.407, "O56": 2.435, "O156": 2.465, "O67": 2.471}, "iao_charge": 1.11, "iao_charge_in_the_clean_stack": 1.1}, {"atom": "O166", "bonds_angstrom": {"La4": 2.327, "La32": 2.356, "La30": 2.463, "La28": 2.567}, "bond_angles_degrees": [90.1, 98.2, 101.5, 107.4, 113.2, 143.9], "iao_charge": -0.69, "iao_charge_in_the_clean_stack": -0.71}, {"atom": "La4", "bonds_angstrom": {"O37": 2.317, "O166": 2.327, "O69": 2.346, "O74": 2.36, "O40": 2.505}, "iao_charge": 1.05, "iao_charge_in_the_clean_stack": 1.1}, {"atom": "O47", "bonds_angstrom": {"La21": 2.319, "La14": 2.364, "La2": 2.419}, "bond_angles_degrees": [104.2, 105.9, 145.4], "iao_charge": -0.74, "iao_charge_in_the_clean_stack": -0.78}], "distances_across_the_defect_angstrom": {"La30–La28": 4.2, "La20–La28": 4.2, "La17–La20": 4.34, "La30–La20": 4.7, "La17–La28": 4.86}, "new_bonds_angstrom": {"La15–O71": 2.42, "La15–O80": 2.89, "La18–O77": 2.59, "La21–O75": 2.4, "La23–O52": 2.61, "La27–O41": 2.58, "La28–O61": 3.11}, "broken_bonds_angstrom": {"La3–O166": 3.52, "La4–O47": 3.53, "La9–O52": 3.3, "La10–O77": 3.23, "La13–O41": 3.99, "La13–O69": 3.6, "La15–O75": 4.88, "La15–O200": 3.15, "La18–O37": 4.21, "La18–O38": 3.5}, "largest_move_of_a_host_atom_angstrom": {"within 5 Å": 1.75, "beyond": 0.88}, "hirshfeld_spins": {"La30": 0.2, "La15": -0.19, "La20": 0.19, "La29": -0.15}, "localised_orbitals": [{"eV": 3.39, "spin": "down", "filling": 1.0, "share_on_the_near_atoms": 0.28, "largest_shares": {"La15": 0.15, "La17": 0.15, "La29": 0.12, "O75": 0.1}}, {"eV": 3.43, "spin": "up", "filling": 1.0, "share_on_the_near_atoms": 0.9, "largest_shares": {"La17": 0.28, "La30": 0.18, "La20": 0.15, "O64": 0.07}}], "included_correction_for_periodic_images_eV": 0.0, "near_atoms_angstrom": {"O69": [0.8, 1.64, -1.23], "O64": [-1.7, 1.2, 1.37], "La20": [-0.15, 0.08, -2.52], "La30": [1.54, -1.16, 1.69], "O166": [2.12, 1.19, 1.26], "La28": [0.07, 2.67, 0.78], "La17": [-2.04, -1.71, 0.96], "O58": [-0.46, -1.28, 2.96], "La4": [3.01, 0.93, -0.87], "O74": [2.25, -0.5, -2.59], "O86": [0.08, -2.63, -2.32], "O39": [1.66, -3.13, 0.69], "O75": [-3.81, -0.39, 0.21], "O87": [0.52, 2.28, 3.21], "La35": [-1.71, 0.76, 3.6], "La21": [-3.61, 2.0, 0.23], "O59": [-1.41, 1.87, -3.51], "O40": [4.09, -1.05, 0.21], "O193": [-1.28, -3.99, 0.9], "O71": [-2.04, 3.76, -0.36], "O62": [-3.16, -1.19, 2.88], "O65": [3.37, -0.81, 3.1], "La32": [2.68, 1.48, 3.53], "O159": [0.52, 0.16, -4.81], "O37": [3.48, 3.17, -1.22], "O49": [1.38, 4.73, 0.75], "O158": [1.6, -2.68, 3.89], "O47": [-4.64, 1.51, -1.79], "La2": [-4.89, -0.89, -1.85], "O61": [-0.67, 4.66, 3.05], "La3": [3.74, 4.27, 0.69], "O156": [3.94, 3.47, 3.02], "O67": [3.52, -4.83, 2.27], "La14": [-4.9, 2.17, -4.05], "O56": [5.47, -5.35, -0.33]}}, "higher_forms_without_the_electronic_search": {"HSE06": [{"eV_higher": 0.52, "net_spin_moment_mu_B": 0, "new_bonds_angstrom": {"La15–O71": 2.4, "La15–O80": 2.86, "La21–O75": 2.65, "La27–O41": 2.64}, "broken_bonds_angstrom": {"La13–O41": 3.93, "La15–O75": 4.66, "La15–O200": 3.2, "La18–O37": 3.65}}], "r²SCAN": [{"eV_higher": 0.05, "net_spin_moment_mu_B": 0, "new_bonds_angstrom": {"La15–O71": 2.49, "La15–O80": 3.02}, "broken_bonds_angstrom": {"La15–O75": 3.36}}]}}, {"charge": "−1", "formation_energy_eV": {"HSE06": 10.44, "HISS": 11.29}, "in_HSE06": {"net_spin_moment_mu_B": 1, "atoms": [{"atom": "La30", "bonds_angstrom": {"O39": 2.205, "O65": 2.348, "O58": 2.363, "O166": 2.472, "O158": 2.729, "O40": 2.948}, "iao_charge": 0.95, "iao_charge_in_the_clean_stack": 1.07}, {"atom": "La17", "bonds_angstrom": {"O62": 2.29, "O75": 2.332, "O193": 2.423, "O58": 2.683, "O64": 3.059, "La20": 4.35}, "iao_charge": 0.8, "iao_charge_in_the_clean_stack": 1.12}, {"atom": "La20", "bonds_angstrom": {"O69": 2.233, "O159": 2.397, "O59": 2.405, "O74": 2.461, "O86": 2.783, "La17": 4.35}, "iao_charge": 1.02, "iao_charge_in_the_clean_stack": 1.14}, {"atom": "La28", "bonds_angstrom": {"O64": 2.347, "O69": 2.387, "O49": 2.447, "O87": 2.528, "O166": 2.572, "O71": 2.596, "O61": 3.119}, "iao_charge": 1.14, "iao_charge_in_the_clean_stack": 1.21}, {"atom": "La3", "bonds_angstrom": {"O37": 2.222, "O49": 2.411, "O56": 2.416, "O156": 2.471, "O67": 2.475}, "iao_charge": 1.09, "iao_charge_in_the_clean_stack": 1.1}, {"atom": "O166", "bonds_angstrom": {"La4": 2.337, "La32": 2.352, "La30": 2.472, "La28": 2.572}, "bond_angles_degrees": [90.1, 97.8, 101.4, 107.7, 112.5, 144.1], "iao_charge": -0.69, "iao_charge_in_the_clean_stack": -0.71}, {"atom": "La4", "bonds_angstrom": {"O37": 2.318, "O166": 2.337, "O69": 2.347, "O74": 2.372, "O40": 2.472}, "iao_charge": 1.04, "iao_charge_in_the_clean_stack": 1.1}, {"atom": "O47", "bonds_angstrom": {"La14": 2.326, "La21": 2.338, "La2": 2.446}, "bond_angles_degrees": [105.3, 105.6, 144.8], "iao_charge": -0.74, "iao_charge_in_the_clean_stack": -0.78}], "distances_across_the_defect_angstrom": {"La30–La17": 3.73, "La30–La28": 4.19, "La20–La28": 4.19, "La17–La20": 4.35, "La30–La20": 4.69, "La17–La28": 4.9}, "new_bonds_angstrom": {"La15–O71": 2.53, "La15–O80": 2.96, "La18–O77": 2.58, "La21–O75": 2.34, "La27–O41": 2.58, "La28–O61": 3.12}, "broken_bonds_angstrom": {"La3–O166": 3.5, "La4–O47": 3.53, "La10–O77": 3.2, "La13–O41": 4.0, "La13–O69": 3.57, "La15–O75": 4.91, "La18–O37": 4.26, "La18–O38": 3.53}, "largest_move_of_a_host_atom_angstrom": {"within 5 Å": 1.86, "beyond": 0.88}, "hirshfeld_spins": {"La17": 0.26, "La20": 0.2, "La30": 0.2, "La2": 0.04}, "hyperfine_couplings_MHz": [{"atom": "La30", "isotope": "La-139", "isotropic": 358.0, "principal_values": [330.9, 333.4, 409.8]}, {"atom": "La17", "isotope": "La-139", "isotropic": 302.4, "principal_values": [266.8, 279.3, 361.1]}, {"atom": "La20", "isotope": "La-139", "isotropic": 273.7, "principal_values": [249.4, 253.8, 318.0]}, {"atom": "La2", "isotope": "La-139", "isotropic": 34.0, "principal_values": [29.6, 30.7, 41.7]}], "localised_orbitals": [{"eV": 3.48, "spin": "up", "filling": 1.0, "share_on_the_near_atoms": 0.84, "largest_shares": {"La17": 0.26, "La30": 0.17, "La20": 0.14, "O64": 0.06}}, {"eV": 4.12, "spin": "down", "filling": 1.0, "share_on_the_near_atoms": 0.32, "largest_shares": {"La17": 0.17, "La15": 0.14, "La29": 0.12, "La26": 0.1}}, {"eV": 4.16, "spin": "up", "filling": 1.0, "share_on_the_near_atoms": 0.34, "largest_shares": {"La17": 0.15, "La15": 0.15, "La29": 0.1, "La2": 0.09}}], "included_correction_for_periodic_images_eV": 0.05, "near_atoms_angstrom": {"O69": [0.8, 1.66, -1.27], "La30": [1.51, -1.16, 1.66], "La20": [-0.16, 0.09, -2.53], "O64": [-1.71, 1.27, 1.4], "O166": [2.12, 1.2, 1.24], "La28": [0.07, 2.67, 0.77], "La17": [-2.1, -1.72, 0.91], "O58": [-0.45, -1.27, 2.97], "La4": [3.0, 0.92, -0.9], "O74": [2.23, -0.5, -2.64], "O86": [0.1, -2.67, -2.31], "O39": [1.66, -3.14, 0.7], "O75": [-3.8, -0.28, 0.22], "O87": [0.53, 2.28, 3.22], "La35": [-1.72, 0.76, 3.58], "La21": [-3.62, 2.05, 0.22], "O40": [4.06, -1.03, 0.18], "O59": [-1.42, 1.88, -3.54], "O71": [-1.99, 3.78, -0.38], "O193": [-1.27, -4.0, 0.91], "O62": [-3.15, -1.2, 2.87], "O65": [3.35, -0.83, 3.08], "La32": [2.68, 1.46, 3.51], "O37": [3.47, 3.17, -1.22], "O159": [0.52, 0.16, -4.83], "O49": [1.38, 4.74, 0.74], "O158": [1.59, -2.71, 3.91], "O47": [-4.64, 1.53, -1.81], "La2": [-4.87, -0.91, -1.81], "O61": [-0.66, 4.66, 3.06], "La3": [3.74, 4.25, 0.7], "O156": [3.93, 3.47, 3.03], "O67": [3.52, -4.85, 2.27], "La14": [-4.91, 2.18, -4.03], "O56": [5.44, -5.39, -0.35]}}}, {"charge": "−2", "formation_energy_eV": {"HSE06": 14.77, "HISS": 16.16}, "in_HSE06": {"net_spin_moment_mu_B": 0, "atoms": [{"atom": "La30", "bonds_angstrom": {"O39": 2.199, "O65": 2.362, "O58": 2.394, "O166": 2.564, "O158": 2.824, "O40": 2.962}, "iao_charge": 0.9, "iao_charge_in_the_clean_stack": 1.07}, {"atom": "La17", "bonds_angstrom": {"O75": 2.32, "O62": 2.324, "O193": 2.468, "O58": 2.679, "O64": 3.101}, "iao_charge": 0.79, "iao_charge_in_the_clean_stack": 1.12}, {"atom": "La20", "bonds_angstrom": {"O69": 2.243, "O59": 2.355, "O159": 2.415, "O74": 2.438, "O86": 3.045}, "iao_charge": 0.87, "iao_charge_in_the_clean_stack": 1.14}, {"atom": "La28", "bonds_angstrom": {"O64": 2.356, "O49": 2.468, "O87": 2.531, "O166": 2.533, "O71": 2.547, "O69": 2.576}, "iao_charge": 1.08, "iao_charge_in_the_clean_stack": 1.21}, {"atom": "La3", "bonds_angstrom": {"O37": 2.191, "O56": 2.44, "O49": 2.448, "O156": 2.461, "O67": 2.502, "O81": 3.122}, "iao_charge": 1.08, "iao_charge_in_the_clean_stack": 1.1}, {"atom": "O166", "bonds_angstrom": {"La4": 2.319, "La32": 2.335, "La28": 2.533, "La30": 2.564}, "bond_angles_degrees": [89.5, 95.2, 102.9, 108.0, 108.4, 145.1], "iao_charge": -0.69, "iao_charge_in_the_clean_stack": -0.71}, {"atom": "La4", "bonds_angstrom": {"O37": 2.291, "O166": 2.319, "O74": 2.388, "O69": 2.388, "O40": 2.495}, "iao_charge": 0.97, "iao_charge_in_the_clean_stack": 1.1}, {"atom": "O47", "bonds_angstrom": {"La14": 2.292, "La21": 2.316, "La2": 2.439}, "bond_angles_degrees": [106.8, 108.3, 143.8], "iao_charge": -0.72, "iao_charge_in_the_clean_stack": -0.78}], "distances_across_the_defect_angstrom": {"La30–La17": 3.67, "La20–La28": 4.01, "La30–La28": 4.12, "La17–La20": 4.47, "La30–La20": 4.65, "La17–La28": 4.77}, "new_bonds_angstrom": {"La5–O207": 3.11, "La15–O71": 2.57, "La15–O80": 2.86, "La18–O68": 2.52, "La18–O77": 2.44, "La21–O75": 2.35, "La25–O44": 2.52, "La27–O41": 2.41}, "broken_bonds_angstrom": {"La3–O166": 3.38, "La4–O47": 3.55, "La6–O46": 3.44, "La13–O41": 4.15, "La15–O75": 4.93, "La18–O37": 4.58, "La18–O38": 3.88, "La18–O44": 4.27, "La23–O44": 3.37}, "largest_move_of_a_host_atom_angstrom": {"within 5 Å": 1.87, "beyond": 1.37}, "hirshfeld_spins": {"La30": 0.17, "La20": -0.09, "La4": 0.07, "La17": -0.07}, "localised_orbitals": [{"eV": 3.79, "spin": "up", "filling": 1.0, "share_on_the_near_atoms": 0.77, "largest_shares": {"La30": 0.18, "La17": 0.18, "La20": 0.11, "O64": 0.05}}, {"eV": 3.92, "spin": "down", "filling": 1.0, "share_on_the_near_atoms": 0.62, "largest_shares": {"La17": 0.21, "La20": 0.13, "La15": 0.07, "La30": 0.06}}, {"eV": 4.22, "spin": "up", "filling": 1.0, "share_on_the_near_atoms": 0.4, "largest_shares": {"La15": 0.12, "La17": 0.11, "La29": 0.09, "La2": 0.07}}, {"eV": 4.26, "spin": "down", "filling": 1.0, "share_on_the_near_atoms": 0.49, "largest_shares": {"La17": 0.15, "La20": 0.12, "La15": 0.09, "La29": 0.07}}], "included_correction_for_periodic_images_eV": 0.09, "near_atoms_angstrom": {"La30": [1.55, -1.17, 1.57], "La20": [0.05, 0.34, -2.56], "O64": [-1.74, 1.36, 1.49], "La28": [0.12, 2.61, 0.74], "La17": [-2.01, -1.66, 0.86], "O69": [1.11, 2.05, -1.57], "O166": [2.22, 1.28, 1.22], "O58": [-0.4, -1.24, 2.95], "La4": [3.12, 0.96, -0.89], "O86": [0.2, -2.69, -2.22], "O74": [2.35, -0.48, -2.64], "O39": [1.73, -3.17, 0.68], "O75": [-3.78, -0.28, 0.27], "O87": [0.56, 2.27, 3.21], "La35": [-1.71, 0.75, 3.61], "La21": [-3.56, 2.06, 0.22], "O71": [-1.88, 3.75, -0.36], "O193": [-1.17, -3.98, 0.98], "O40": [4.15, -1.07, 0.14], "O59": [-1.34, 1.93, -3.6], "O62": [-3.12, -1.23, 2.86], "O65": [3.35, -0.84, 3.06], "La32": [2.7, 1.45, 3.5], "O159": [0.63, 0.22, -4.91], "O49": [1.43, 4.69, 0.72], "O158": [1.6, -2.74, 3.91], "O37": [3.77, 3.13, -1.18], "O47": [-4.5, 1.48, -1.81], "La2": [-4.92, -0.92, -1.74], "La3": [3.84, 4.21, 0.73], "O81": [5.42, 1.73, 1.76], "O156": [3.96, 3.46, 3.07], "O67": [3.56, -4.85, 2.29], "La14": [-4.85, 2.21, -3.96], "O56": [-5.42, -5.39, -0.25]}}}], "to_add_to_HSE06's_formation_energies_eV": {"with O from amorphous La₂O₃ that is in equilibrium with the element La": -5.65}, "charges_tried_and_not_held": {"TASK": {"0": "the charge or a change of bonds went elsewhere in the stack", "−1": "an electron lay in the stack's own empty states, wholly or in part"}}, "agreement_of_the_functionals": {"formation_energies_of_one_sign": "5 of 5"}, "run_times": ["r²SCAN relaxation in our DFT code (210 atoms): 86 s on 16 vCPUs (AMD EPYC).", "search of the defect's forms with the learned potential PET-MAD, 2 runs (209 atoms): 225 to 264 s each on 16 vCPUs (AMD EPYC, Intel Xeon).", "r²SCAN single point with a search for lower states in our DFT code (210 atoms): 409 s on 16 vCPUs (AMD EPYC).", "r²SCAN rough single points on the proposed forms in our DFT code, 2 runs (209 atoms): 434 s each on 16 vCPUs (AMD EPYC 9755, Intel Xeon Platinum 8488C).", "r²SCAN relaxation in our DFT code, 21 runs (209 to 210 atoms): 10 to 27 s each on one H100.", "relaxations with a learned potential, and not DFT, 6 runs (209 atoms): 9 to 17 s each on one shared H100.", "r²SCAN single point with a search for lower states in our DFT code, 3 runs (209 atoms): 17 to 65 s each on one H100.", "HSE06 relaxation in our DFT code, 2 runs (210 to 420 atoms): 26 to 34 s each on one H200.", "HSE06 single point with a search for lower states in our DFT code (210 atoms): 53 s on one H200.", "HSE06 relaxation in our DFT code, 14 runs (209 to 419 atoms): 15 to 516 s each on one H100.", "HSE06 single point with a search for lower states in our DFT code, 11 runs (209 atoms): 51 to 164 s each on one H100.", "HISS single point with a search for lower states in our DFT code, 5 runs (209 atoms): 66 to 170 s each on one H100.", "HISS single point with a search for lower states in our DFT code (210 atoms): 81 s on one H200.", "TASK single point with a search for lower states in our DFT code, 5 runs (209 atoms): 18 to 80 s each on one H100.", "TASK single point with a search for lower states in our DFT code (210 atoms): 364 s on 16 vCPUs (AMD EPYC)."]}